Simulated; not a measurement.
{"formula": "CuAg4Ga7", "space_group": "P-3m1", "property": "relaxed structure and formation energy", "method": {"name": "r²SCAN", "program": "dft", "known_error": "On alloys and other crystals with few anions or none in our tests, it missed measured formation enthalpies by 0.05 eV per atom and volumes by 1.5% on average. Its competing phases and elements may have used any of our builds. Put on one zero, their energies agreed within 0.13 meV per atom in nine of ten, but about one magnetic run in fifty ended in another state."}, "notes": ["A learned potential took the relaxation's first steps, and DFT finished it. No distortion of lower symmetry was looked for, except any that an order of spins or orbitals brings, so the crystal may be unstable against one.", "The hull is built from a list of measured and predicted phases of these elements, in the same method. Most of those were relaxed by a learned potential and then loosely by DFT, which in a few left the potential's cell as it was.", "In our tests the cohesive energies of 22 transition metals missed by 0.4 eV per atom on average, and a compound carries its elements' errors in proportion.", "The states at the Fermi level are averaged over about 0.1 eV.", "A label such as Ag1 counts that element's sites, in the structure's order.", "The formation energy is relative to fcc Cu, fcc Ag and α-Ga.", "Our list of phases has no other structure of this formula, so none was compared."], "caution": "Some of these results are doubtful; see the notes after them.", "values": {"formation_energy_eV_per_atom": 0.052, "energy_above_hull_meV_per_atom": 83, "cohesive_energy_eV_per_atom": 2.89, "band_gap_eV": 0.0, "states_at_fermi_level_per_eV_per_atom": 0.27, "unenhanced_sommerfeld_coefficient_mJ_per_K2_per_mol_of_atoms": 0.64, "density_g_per_cm3": 8.23, "volume_Å3_per_atom": 16.53, "magnetic_order": "none", "dimensions_of_bonding": 3, "is_polar": false, "nearest_neighbours_Å": {"Cu–Ga": 2.56, "Ga–Ga": 2.77, "Ag–Ga": 2.78}, "neighbours": {"Cu": "6 Ga at 2.56 Å and 6 Cu at 2.98 Å [cuboctahedron]", "Ag1 and Ag2": "6 Ga at 2.78 to 2.81 Å and 6 Ag at 2.98 Å [cuboctahedron]", "Ga1": "6 Ag at 2.80 Å and 6 Ga at 2.98 Å [cuboctahedron]", "Ga2 and Ga3": "9 Ga at 2.77 to 2.98 Å and 3 Ag at 2.78 to 2.79 Å [cuboctahedron]", "Ga4": "3 Cu at 2.56 Å, 3 Ag at 2.81 Å and 6 Ga at 2.98 Å [cuboctahedron]"}, "lowest_mixture_of_other_formulas": [{"formula": "Ag3Ga", "space_group": "R3", "share_of_atoms": 0.444, "formation_energy_eV_per_atom": -0.014, "structure_is_by_analogy": true}, {"formula": "Ga", "share_of_atoms": 0.306}, {"formula": "CuGa2", "space_group": "Fm-3m", "share_of_atoms": 0.25, "formation_energy_eV_per_atom": -0.099, "structure_is_by_analogy": true}], "energy_above_that_mixture_meV_per_atom": 83}, "structure": {"cell": {"a": 2.981, "c": 25.776}, "sites": [["Cu", "1a", 0, 0, 0], ["Ag", "2d", "1/3", "2/3", 0.16], ["Ag", "2d", "1/3", "2/3", 0.4142], ["Ga", "1b", 0, 0, 0.5], ["Ga", "2c", 0, 0, 0.2449], ["Ga", "2d", "1/3", "2/3", 0.6707], ["Ga", "2d", "1/3", "2/3", 0.9262]], "relaxed_in": "r²SCAN", "before_relaxation": {"source": "a calculated one from the Alexandria database", "space_group": "P-3m1", "cell": {"a": 3.074, "c": 25.602}, "sites": [["Cu", "1a", 0, 0, 0], ["Ag", "2d", "1/3", "2/3", 0.1615], ["Ag", "2d", "1/3", "2/3", 0.4141], ["Ga", "1b", 0, 0, 0.5], ["Ga", "2c", 0, 0, 0.2469], ["Ga", "2d", "1/3", "2/3", 0.6712], ["Ga", "2d", "1/3", "2/3", 0.9254]]}}, "notes_on_the_results": {"notes": ["In a separate calculation of its elastic constants at 0 K, a strain lowered the structure's energy, so it came out mechanically unstable. These values are for it undistorted.", "The CuGa₂ in the mixture lies 21 meV per atom below a measured form, which is in space group P4/mmm (COD 1524302).", "No lower state came from starting with parallel spins."]}, "run_times": {"relaxation_and_ground_state": ["The learned potential PET-MAD, first guess at the structure, which DFT may not use (12 atoms): 12 s on 4 vCPUs (AMD EPYC).", "r²SCAN single point, 5 runs (12 atoms): from 8 s (225 k-points, light settings) to 26 s (576 k-points) on 4 vCPUs (Intel Xeon), summing to 79 s.", "r²SCAN relaxation (12 atoms, 225 k-points, 9 steps): 21 s on 16 vCPUs (Intel Xeon).", "r²SCAN single point with band energies (12 atoms, 338 k-points, bands at 122 k-points): 14 s on 16 vCPUs (Intel Xeon).", "Together these used 15 vCPU-minutes."]}}